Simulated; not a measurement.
{"formula": "PbZr3O4F6", "space_group": "Fm-3m", "property": "Seebeck coefficient against doping and temperature", "of": {"carriers": "electrons"}, "method": {"name": "Boltzmann equation at a constant relaxation time, on HSE06's bands with spin–orbit coupling, as our own script fitted them to its levels and r²SCAN's", "program": "The DFT code and BoltzTraP2 26.3.1", "known_error": "In our only tests with gaps over 1 eV in r²SCAN, on three oxides and TiCoSb, whose gaps reach 2.2 eV, it fell short of all 14 measured coefficients, typically by a third."}, "notes": ["BoltzTraP2 interpolated the bands from 58 k-points that symmetry leaves distinct, and misses further points near the edges by about 1 meV.", "Each mass is that of one parabolic band with as many electrons and the same conductivity or Seebeck coefficient.", "While one sign of carrier conducts, the coefficient depends on how the relaxation time changes with energy, and not on its length. The second set of values has scattering in proportion to the density of states, which in doped crystals missed measurements by more, nearly always falling short, and sometimes had the wrong sign.", "The highest power factor is sought among the dopings of 10¹⁷ to 10²¹ per cm³ that give the coefficient the carriers' own sign, and leave the Fermi level within 0.5 eV of the gap.", "Doping only moves the Fermi level in the static crystal's bands, which is crude at 10²¹ per cm³. Phonon drag and polarons are left out, and whether the crystal can be so doped or so heated isn't calculated.", "The remaining notes are on the crystal's structure and ground state.", "The gap in r²SCAN is typically 20 to 30% too narrow, by our tests.", "With spin–orbit coupling a gap in r²SCAN is usually too narrow, so it needn't be nearer the real one than the gap without."], "structure": {"cell": {"a": 10.947}, "sites": [["Pb", "8c", 0.25, 0.25, 0.25], ["Zr", "24e", 0.2769, 0, 0], ["O", "32f", 0.3841, 0.3841, 0.3841], ["F", "48h", 0, 0.164, 0.164]], "relaxed_in": "r²SCAN", "starting_structure": "a calculated one from the Materials Project"}, "values": {"net_doping_per_cm3": [1e+18, 1e+19, 1e+20, 1e+21], "seebeck_coefficient_microvolt_per_K": {"300 K": [-647, -449, -256, -81], "600 K": [-712, -514, -316, -118], "900 K": [-735, -536, -338, -133]}, "seebeck_coefficient_with_scattering_by_density_of_states_microvolt_per_K": {"300 K": [-593, -395, -208, -77], "600 K": [-692, -494, -298, -119], "900 K": [-730, -532, -334, -139]}, "conductivity_over_relaxation_time_1e18_per_ohm_m_s": {"300 K": [0.018, 0.18, 1.8, 15], "600 K": [0.015, 0.15, 1.5, 13], "900 K": [0.013, 0.13, 1.3, 11]}, "fermi_level_above_the_conduction_band_bottom_eV": {"300 K": [-0.13, -0.07, -0.01, 0.09], "600 K": [-0.32, -0.2, -0.08, 0.08], "900 K": [-0.52, -0.34, -0.16, 0.05]}, "conductivity_mass_in_electron_masses": {"300 K": [1.5, 1.5, 1.6, 1.9], "600 K": [1.9, 1.9, 1.9, 2.2], "900 K": [2.2, 2.2, 2.2, 2.5]}, "seebeck_mass_in_electron_masses": {"300 K": [3.3, 3.3, 3.3, 2.8], "600 K": [2.7, 2.7, 2.7, 2.2], "900 K": [2.2, 2.2, 2.1, 1.7]}, "highest_power_factor_over_relaxation_time_1e10_W_per_m_K2_s": {"300 K": 15, "600 K": 22, "900 K": 23}, "doping_at_that_power_factor_per_cm3": {"300 K": 3e+20, "600 K": 5e+20, "900 K": 5e+20}, "seebeck_coefficient_at_that_power_factor_microvolt_per_K": {"300 K": -162, "600 K": -184, "900 K": -193}, "gap_of_these_bands_eV": 3.83}, "ground_state": {"method": "r²SCAN", "program": "dft", "energy_above_hull_meV_per_atom": 0, "magnetic_order": "none"}, "notes_on_the_results": {"notes": ["The bands are r²SCAN's, corrected by a fit to HSE06's own levels at 33 k-points. Near the edges the fit misses a point that is left out of it by about 1 meV, on average.", "The bands have a gap of 3.83 eV, against a gap of 3.06 eV in r²SCAN with spin–orbit coupling.", "Within 0.3 eV of their bottom, the conduction bands have minima at X (3 valleys). Valleys with a barrier of under 15 meV between them count as one."]}, "run_times": {"this_property": ["r²SCAN+SOC single point with band energies, 6 runs (28 atoms, 3×3×3 k-mesh): from 20 s (bands at 3 k-points) to 55 s (bands at 34 k-points) on 16 vCPUs, summing to 2.8 min.", "Gaussian-process model of a hybrid's correction to the bands, 3 runs: 1 to 2 s each on 4 vCPUs (AMD EPYC), summing to 4 s.", "HSE06+SOC single point with band energies, 5 runs (28 atoms, 16 k-points, bands at 6 k-points, light settings): 1.9 to 2.6 min each on 32 vCPUs (Intel Xeon), summing to 11 min.", "BoltzTraP2, band interpolation and Boltzmann transport (28 atoms, 8 bands, 58 irreducible k-points): 4 s on 4 vCPUs (AMD EPYC).", "BoltzTraP2, band interpolation and search for valleys (28 atoms, 8 bands, 58 irreducible k-points): 2 s on 4 vCPUs (AMD EPYC).", "Together these used 6.5 vCPU-hours."]}}